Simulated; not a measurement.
{"formula": "Sr2Al6O11", "space_group": "Pnnm", "property": "a calculation that gave no result", "of": {"calculation": "a search for hops in a learned potential", "settings": {"ion": "O", "by": "vacancy"}}, "method": {"name": "a search for hops in a learned potential, for the crystal as relaxed in r²SCAN", "program": "UPET 0.3.1, and the DFT code"}, "notes": ["The remaining notes are on the crystal's structure and ground state.", "The gap in r²SCAN is typically 20 to 30% too narrow, by our tests."], "structure": {"cell": {"a": 4.883, "b": 21.936, "c": 8.404}, "sites": [["Sr", "4g", 0.0392, 0.1545, 0], ["Sr", "4g", 0.3818, 0.6386, 0], ["Al", "2a", 0, 0, 0], ["Al", "2c", 0, 0.5, 0], ["Al", "4e", 0, 0, 0.3331], ["Al", "8h", 0.0085, 0.4256, 0.321], ["Al", "8h", 0.1191, 0.286, 0.2054], ["O", "4g", 0.062, 0.2966, 0], ["O", "4g", 0.3294, 0.4551, 0], ["O", "4g", 0.3267, 0.0558, 0], ["O", "8h", 0.0033, 0.6537, 0.3187], ["O", "8h", 0.0246, 0.7843, 0.2629], ["O", "8h", 0.1504, 0.9513, 0.163], ["O", "8h", 0.1773, 0.5482, 0.1583]], "relaxed_in": "r²SCAN", "starting_structure": "a measured one from the Crystallography Open Database"}, "ground_state": {"method": "r²SCAN", "program": "dft", "energy_above_hull_meV_per_atom": 0, "magnetic_order": "none"}, "notes_on_the_results": {"notes": ["No barrier is given for O by vacancies, since the search in the learned potential failed to reach the saddle of a hop that may decide the barrier, and a second search, in PET-OMat, gave no sound path either. So DFT had no sound path to calculate. The search ran in the learned potential PET-MAD, in a supercell of 152 atoms that repeats every 9.7 Å, with the crystal's lattice held. The vacancy and its saddles were then relaxed again in a cell of 304 atoms (9.8 Å), whose energies are given. The potential has no notion of charge. The vacancy is lowest at O2. It is 0.70 eV higher at O4, 0.90 eV higher at O5, 0.99 eV higher at O1 and 1.33 eV higher at O7. Energies are counted from the vacancy's lowest form. The vacancy's lowest hops are one from O7 to O7, of 2.73 Å in the ab plane, with its saddle at 1.33 eV; one from O7 to O6, of 2.73 Å along ⟨212⟩, at 1.63 eV; one from O6 to O6, of 2.74 Å along c, at 1.82 eV; one from O2 to O6, of 2.84 Å along c, at 1.95 eV; one from O4 to O7, of 2.81 Å, at 2.37 eV. Of 46 candidate hops, 35 were followed to a saddle, and 1 of those proved to be several hops in a row. The search dropped 2 of the 46 beforehand, for lying over about 8 eV halfway or for sliding to another resting place. As the potential relaxes them, without DFT, the hops that it followed to a saddle cross the crystal along c at 1.95 eV, which is at best an upper limit. That figure doesn't count as a value. Halfway along, and roughly relaxed by the potential in the smaller cell, 2 hops whose saddles weren't reached lie at 1.32 eV and 1.85 eV. The search broke down there, so that is no result. One of their bands had its highest image at 1.48 eV when given up, which is no result either. The search was then repeated with PET-OMat as the potential. As the potential relaxes them, without DFT, the hops that it followed to a saddle cross the crystal along c at 1.78 eV, which is at best an upper limit. That figure doesn't count as a value. Halfway along, and roughly relaxed by the potential in the smaller cell, 2 hops whose saddles weren't reached lie at 1.10 eV and 1.68 eV. The search broke down there, so that is no result. Every barrier, place, length and energy here, but the perfect crystal's, comes from structures that the learned potential relaxed and DFT didn't. Fixed settings of the search for hops, unless a run says otherwise: BFGS relaxes the defect's forms to 0.015 eV/Å or for 150 steps, whichever comes first. Each hop is first relaxed halfway along, in up to 5 of the roomiest ways past the atoms in between. Only hops that may bear on a barrier, and a few more, get a band, by one of those ways. Another way gets one only if its middle lies below that band's top, so a lower way can be missed. A band starts with 5 to 9 images between its ends, and has springs of 1 eV/Å² and the improved tangent. FIRE moves it to 0.3 eV/Å or for 25 steps, and then, with its top image climbing and looser limits for the others, to 0.04 eV/Å or for 80 steps. A band that passes a resting place is split there. A top image that hasn't settled is then moved on its own, by BFGS. A hop is given up if its ends relax to other places, if over 0.12 eV/Å is left on its top image, or if an atom jumps over 2.2 Å between images. In a larger cell BFGS relaxes each form and saddle to 0.01 eV/Å or for 110 steps, with a saddle kept from moving along its unstable mode, or along its band if none is found. It counts as lost there if its fastest atom's distance to one of its 4 nearest neighbours changes by over 0.3 Å. Any band still running 120 minutes into the search is stopped, and so is any relaxation at 180 minutes. Fixed settings of the denser bands in PET-MAD: up to 12 hops that still have no saddle, and may decide the easiest path or the barrier that was asked for, get such bands from two starts, and keep the lower. Those have 7 to 35 images between their ends, whatever number the run has set, and springs of 5 eV/Å². FIRE moves them whole for up to 250 steps, and only then do their top images climb, by BFGS. They are given up 220 minutes into the search, and in this potential the search's other two limits on time are 180 minutes longer than usual. Within one search, any second potential only recalculates the energies, with no atom moved, and its figures aren't given here."]}, "run_times": {"this_calculation": ["The learned potential PET-MAD, relaxations and nudged elastic bands for a vacancy's hops, then single points of the smaller cell in PET-OMat (151 atoms, at least 35 paths, minima and saddles relaxed again with 303 atoms): 4.9 h on 16 vCPUs (AMD EPYC).", "The learned potential PET-OMat, relaxations and nudged elastic bands for a vacancy's hops, then single points of the smaller cell in PET-MAD (151 atoms, at least 36 paths, minima and saddles relaxed again with 303 atoms): 2.8 h on 16 vCPUs (AMD EPYC).", "Together these used 122 vCPU-hours."]}}